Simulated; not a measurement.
{"formula": "C18H15BrO3", "space_group": "P2_1", "property": "Bader charges", "method": {"name": "r²SCAN+rVV10, with Bader's analysis of the density", "program": "our DFT code", "known_error": "In our tests on over 100 crystals, our DFT code's and VASP's mean charges of an element differed by 0.01 e in the median, and by about 0.3 e at most, in perchlorates, where our DFT code's match a calculation with all the electrons."}, "notes": ["Sites are numbered by element in the order of the structure's list, and are given only where an element's atoms differ by 0.05 e or more.", "A Bader charge is not an oxidation state: in a salt it's usually smaller, and in an alloy it also counts how the atoms share the space.", "Our own script averages the atoms' charges, and gives any maximum of the density on a bond between two like atoms of a non-metal or metalloid to those atoms.", "The remaining notes are on the crystal's structure and ground state.", "In a crystal of molecules, the gap in r²SCAN+rVV10 was typically 35 to 45% narrower than by G₀W₀ in our tests."], "structure": {"cell": {"a": 6.161, "b": 9.113, "c": 13.609, "beta": 101.7}, "sites": [["C", "2a", -0.0032, 0, 0.3707], ["C", "2a", 0.0108, 0.9394, 0.0323], ["C", "2a", 0.0401, 0.2445, 0.6678], ["C", "2a", 0.0802, 0.4172, 0.1743], ["C", "2a", 0.0612, 0.9519, 0.1361], ["C", "2a", 0.1423, 0.8545, 0.9821], ["C", "2a", 0.2069, 0.7434, 0.3495], ["C", "2a", 0.2002, 0.0126, 0.3513], ["C", "2a", 0.2429, 0.8796, 0.1929], ["C", "2a", 0.2754, 0.2547, 0.4381], ["C", "2a", 0.2954, 0.8822, 0.3069], ["C", "2a", 0.3268, 0.7834, 0.0398], ["C", "2a", 0.3227, 0.1509, 0.3691], ["C", "2a", 0.3764, 0.7949, 0.1432], ["C", "2a", 0.3855, 0.3879, 0.4508], ["C", "2a", 0.401, 0.8179, 0.6712], ["C", "2a", 0.4519, 0.9203, 0.6036], ["C", "2a", 0.4882, 0.1841, 0.3156], ["H", "2a", 0.0438, 0.5207, 0.8281], ["H", "2a", 0.0571, 0.5351, 0.1615], ["H", "2a", 0.0947, 0.5868, 0.6019], ["H", "2a", 0.0836, 0.3926, 0.2528], ["H", "2a", 0.1325, 0.4965, 1.0093], ["H", "2a", 0.1533, 0.23, 0.4828], ["H", "2a", 0.2348, 0.3813, 0.1543], ["H", "2a", 0.2597, 0.6435, 0.3173], ["H", "2a", 0.2697, 0.7404, 0.431], ["H", "2a", 0.2781, 0.8435, 0.7155], ["H", "2a", 0.3468, 0.4666, 0.5045], ["H", "2a", 0.366, 1.0245, 0.594], ["H", "2a", 0.4753, 0.881, 0.332], ["H", "2a", 0.4742, 0.6069, 0.7393], ["H", "2a", 0.52, 0.7378, 0.1856], ["O", "2a", 0.1042, 0.8381, 0.8816], ["O", "2a", 0.1334, 0.376, 0.6499], ["O", "2a", 0.1629, 0.1426, 0.6928], ["Br", "2a", 0.4846, 0.1706, 0.0251]], "relaxed_in": "r²SCAN+rVV10", "starting_structure": "a measured one from the Crystallography Open Database"}, "values": {"mean_charges_e": {"C": 0.15, "H": 0.06, "O": -1.18, "Br": -0.07}, "charges_of_unlike_sites_e": {"C1": 0.37, "C2": -0.02, "C3": 1.58, "C4": 0.45, "C5": -0.03, "C6": 0.58, "C7": 0.0, "C8": 0.06, "C9": -0.04, "C10": -0.05, "C11": 0.05, "C12": -0.1, "C13": -0.01, "C14": -0.01, "C15": -0.05, "C16": -0.04, "C17": -0.05, "C18": -0.06, "H1": 0.06, "H2": 0.04, "H3": 0.09, "H4": 0.05, "H5": 0.07, "H6": 0.04, "H7": 0.05, "H8": 0.07, "H9": 0.06, "H10": 0.08, "H11": 0.04, "H12": 0.08, "H13": 0.07, "H14": 0.06, "H15": 0.1, "O1": -1.16, "O2": -1.17, "O3": -1.22}, "mean_basin_volumes_Å3": {"C": 10.0, "H": 6.4, "O": 16.0, "Br": 37.9}}, "ground_state": {"method": "r²SCAN+rVV10", "program": "our DFT code", "energy_above_hull_meV_per_atom": 229, "magnetic_order": "none"}, "notes_on_the_results": {"notes": ["The basins leave out 3% of the cell, where the density is under 0.001 electrons per bohr³.", "The remaining notes are on the crystal's structure and ground state.", "Its volume ends 7% smaller than in the measured structure from which it began. The calculation leaves out thermal and zero-point expansion."]}, "run_times": {"this_property": ["Our DFT code, r²SCAN+rVV10 single point with Bader charges (74 atoms, 48 k-points): 68 s on 16 vCPUs (AMD EPYC)."]}}